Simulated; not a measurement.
{"material": "amorphous Ta₇₄La₁₉Si₇ oxide", "nominal_atomic_percent": {"La": 5.8, "O": 69.47, "Si": 2.14, "Ta": 22.6}, "how_its_cells_were_made": "The learned potential PET-MAD-S 1.6 cooled 6 melts of about 99 atoms (starting temperature 3900 to 4500 K) at 85 to 99 K/ps, with its pressure corrected to DFT's, to 45% of their starting temperature, and then to 300 K in a few ps. VASP, in r²SCAN+rVV10 without spin, then relaxed each glass's atoms and volume at 0 K. Springs kept the hot anions from pairing. So fast a quench leaves more disorder than a real glass has, and the composition may really crystallise or unmix.", "cell": "Number 6 of 6. One cell's values scatter about the glass's.", "atoms_in_the_cell": {"La": 5, "O": 71, "Si": 3, "Ta": 23}, "structure": {"method": "A learned potential's quench, last relaxed in r²SCAN+rVV10 by our DFT code.", "cubic_cell_side_angstrom": 11.124, "positions_angstrom": {"La": [[10.29, 1.81, 1.54], [7.95, 4.77, 11.01], [0.41, 6.15, 5.97], [0.99, 5.95, 0.83], [0.56, 2.8, 8.65]], "O": [[2.52, 9.72, 10.85], [9.54, 8.18, 5.7], [9.81, 3.83, 6.57], [7.56, 9.16, 1.2], [7.92, 2.42, 0.46], [2.36, 6.99, 6.97], [4.19, 9.87, 4.43], [8.94, 3.16, 3.93], [6.14, 1.96, 2.43], [5.3, 5.94, 4.6], [4.1, 7.31, 9.18], [10.72, 6.68, 3.38], [4.81, 8.02, 6.69], [1.58, 8.38, 1.87], [5.47, 7.17, 1.86], [8.84, 8.18, 9.17], [7.19, 7.05, 10.82], [0.34, 4.25, 4.06], [9.3, 10.28, 7.66], [0.13, 8.06, 7.63], [4.25, 3.5, 3.51], [4.54, 2.26, 7.3], [1.65, 10.32, 3.74], [0.25, 1.84, 6.35], [6.68, 9.1, 8.49], [0.06, 10.87, 1.13], [7.49, 6.87, 7.07], [8.36, 6.13, 2.58], [3.21, 1.03, 0.74], [6.71, 10.29, 3.5], [5.36, 8.92, 10.57], [4.93, 10.66, 7.03], [4.08, 9.61, 1.84], [5.5, 5.22, 10.58], [5.99, 1.21, 5.22], [7.23, 7.75, 4.07], [0.93, 2.53, 0.0], [9.9, 6.1, 7.79], [5.96, 0.36, 0.44], [6.85, 1.45, 8.48], [8.25, 10.64, 10.18], [6.37, 4.53, 2.27], [0.12, 9.55, 9.63], [10.69, 7.85, 0.2], [2.7, 0.73, 6.13], [1.5, 0.53, 8.4], [1.94, 2.0, 3.94], [7.93, 4.44, 8.74], [4.18, 5.32, 7.37], [6.95, 3.88, 6.3], [8.24, 0.44, 1.92], [4.47, 3.3, 0.88], [2.1, 4.03, 1.86], [9.24, 9.37, 3.13], [4.34, 10.81, 9.36], [0.47, 10.27, 6.16], [7.2, 9.57, 6.05], [10.05, 4.27, 1.59], [3.25, 6.53, 0.61], [8.37, 1.39, 6.5], [2.51, 4.52, 10.08], [2.63, 5.07, 5.07], [9.0, 5.72, 5.03], [9.76, 1.74, 9.29], [1.39, 4.74, 7.67], [10.55, 1.08, 4.12], [2.8, 9.49, 7.86], [2.94, 7.54, 4.35], [3.1, 2.12, 9.38], [1.4, 6.89, 9.6], [10.27, 5.58, 10.25]], "Si": [[7.91, 10.06, 2.48], [7.01, 1.33, 1.21], [5.28, 3.31, 2.28]], "Ta": [[3.44, 0.75, 7.91], [9.75, 4.8, 3.37], [4.9, 6.84, 11.05], [2.36, 3.77, 3.69], [10.59, 7.22, 9.36], [8.34, 5.15, 7.11], [8.32, 8.6, 7.18], [0.96, 9.78, 7.9], [4.72, 9.0, 8.34], [6.4, 6.29, 3.13], [6.34, 2.21, 6.8], [4.18, 10.65, 0.26], [7.36, 8.86, 10.45], [2.81, 2.84, 0.0], [5.76, 10.46, 5.17], [9.7, 2.25, 5.5], [2.87, 9.01, 3.22], [3.92, 6.47, 5.87], [2.69, 5.77, 8.57], [1.14, 0.55, 5.02], [9.12, 7.65, 3.95], [0.78, 9.4, 0.37], [8.53, 0.56, 8.68]]}}, "density": {"method": "The volume that VASP's r²SCAN+rVV10 gave after the learned potential's quench.", "known_error": "It was 4% from the measured density (root mean square) in 45 oxide glasses and dense films.", "g_per_cm3": 7.33}, "thermal_conductivity": {"method": "Calculated by the harmonic theory of Allen and Feldman, in r²SCAN+rVV10 without spin, by our plane-wave PAW DFT code. That relaxed the cell's atoms again at its volume, to 0.003 eV/Å, and found its force constants by perturbation theory, at 500 eV and Γ. They were interpolated to 4×4×4 wavevectors, with the long-ranged forces of the Born charges. A mode's diffusivity sums its couplings to the others by the heat flux, and we gave that sum's delta function a Gaussian's standard deviation of 1.1 meV, which is four spacings of the lower half of the modes. The modes have Bose–Einstein statistics, and the structure is frozen at every temperature. Anharmonicity, the long free paths of sound waves, any electrons' heat and a film's interfaces are left out.", "known_error": "It usually reads low, and it failed its check on films. For about 55 bulk oxide glasses at room temperature, it gave a median 0.8 of the measured value, and 0.65 to 1.1 for eight in ten. About a quarter of those were measured as diffusivities, which we multiplied by our own heat capacities. For 19 oxide and nitride films the median was 0.8 too, but that range was 0.5 to 1.6, and it predicted the changes between one laboratory's films no better than assuming none. In–Zn and In–Ga–Zn oxides read 0.45 to 0.75, and no oxide of Hf or Zr could be checked. Other temperatures are nearly unchecked, and the cold values can be much lower still, as Si₃N₄'s was at 100 K.", "at_300_k_w_per_m_k": 0.663, "along_x_y_and_z_at_300_k_w_per_m_k": [0.63, 0.698, 0.66], "by_temperature_w_per_m_k": {"100 K": 0.349, "150 K": 0.469, "200 K": 0.554, "250 K": 0.616, "300 K": 0.663, "400 K": 0.723, "500 K": 0.759, "600 K": 0.781}}, "dielectric_response": {"method": "Perturbation theory in r²SCAN+rVV10 by our DFT code, on a shifted 2×2×2 mesh, with the ions' part from the harmonic modes at Γ. One soft mode can dominate that part in a cell.", "known_error": "These weren't themselves checked against measurements. In 356 oxide cells both constants were a median 2% above those of a method in VASP, whose static constant erred by about 25% against measured oxides. That one was 1.6 to 1.8 times too high for five of nine films with much La or Zr, and only 0.4 to 0.6 of the four highest measured constants, those of Nb₂O₅, SrTa₂O₆, LaLuO₃ and a bismuth borate.", "electronic_dielectric_constant": 4.23, "static_dielectric_constant": 22.2, "mean_born_charges_e": {"La": 4.48, "O": -2.44, "Si": 3.98, "Ta": 6.03}}, "run_times": ["r²SCAN+rVV10 relaxation, perturbation theory with a field and Allen–Feldman sums in our DFT code (102 atoms): 613 s on 16 vCPUs (AMD EPYC)."]}